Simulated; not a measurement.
{"formula": "Ru5Ir", "space_group": "Cm", "property": "Mössbauer parameters", "of": {"nucleus": "99Ru"}, "method": {"name": "r²SCAN", "program": "dft", "known_error": "In our tests its isomer shifts missed 11 measured ones by 0.06 mm/s on average, of a range of 1.9."}, "notes": ["The parameters are for atoms at rest. Velocities are for the γ ray of 89.4 keV. The coupling is eQVzz, for the excited level's tabulated quadrupole moment Q of +231 mb (Stone, IAEA, INDC(NDS)-0833, 2021). A site's number counts its element's sites in the structure's order.", "The isomer shift is against Ru metal, from the density at the nucleus by a straight line that is fitted to the measured shifts of 11 sites. Four of those are complex ions, which we calculated in salts of our own choice. We haven't compared this nucleus's calculated couplings with measured ones.", "Spin–orbit coupling is left out, which can move the gradients at and beside Ir. In our tests it moved some heavy elements' by next to nothing, and Bi's in Bi₂Se₃ by over half."], "caution": "The crystal's structure or ground state is in some doubt; see the notes after the results.", "values": {"sites": {"Ru1": {"isomer_shift_mm_per_s": -0.04, "quadrupole_coupling_mm_per_s": -0.06, "Vzz_1e21_V_per_m2": -0.79, "asymmetry": 0.05, "Vzz_axis": "at 43° to its shortest bond (to Ir)"}, "Ru2": {"isomer_shift_mm_per_s": -0.01, "quadrupole_coupling_mm_per_s": -0.06, "Vzz_1e21_V_per_m2": -0.79, "asymmetry": 0.54, "Vzz_axis": "at 34° to its shortest bond (to Ru)"}, "Ru3": {"isomer_shift_mm_per_s": -0.01, "quadrupole_coupling_mm_per_s": -0.07, "Vzz_1e21_V_per_m2": -0.84, "asymmetry": 0.33, "Vzz_axis": "at 32° to its shortest bond (to Ru)"}, "Ru4": {"isomer_shift_mm_per_s": 0.0, "quadrupole_coupling_mm_per_s": -0.07, "Vzz_1e21_V_per_m2": -0.92, "asymmetry": 0.69, "Vzz_axis": "at 37° to its shortest bond (to Ru)"}, "Ru5": {"isomer_shift_mm_per_s": 0.0, "quadrupole_coupling_mm_per_s": -0.07, "Vzz_1e21_V_per_m2": -0.92, "asymmetry": 0.01, "Vzz_axis": "at 39° to its shortest bond (to Ru)"}}, "mean_isomer_shift_mm_per_s": -0.01}, "structure": {"cell": {"a": 9.759, "b": 2.709, "c": 6.353, "beta": 103.58}, "sites": [["Ru", "2a", 0, 0, 0], ["Ru", "2a", 0.0551, 0, 0.6084], ["Ru", "2a", 0.334, 0, 0.6642], ["Ru", "2a", 0.3898, 0, 0.2795], ["Ru", "2a", 0.6667, 0, 0.334], ["Ir", "2a", 0.7227, 0, 0.9439]], "relaxed_in": "r²SCAN", "starting_structure": "a calculated one from the Alexandria database"}, "ground_state": {"method": "r²SCAN", "program": "dft", "energy_above_hull_meV_per_atom": 6, "magnetic_order": "none"}, "notes_on_the_results": {"notes": ["At Ru1, a coarser mesh of k-points changes the quadrupole coupling by 0.01 mm/s.", "At Ru3, a coarser mesh of k-points changes the quadrupole coupling by 0.01 mm/s.", "At Ru5, a coarser mesh of k-points changes the quadrupole coupling by 0.01 mm/s.", "By Löwdin's projections, Ru3's d orbitals hold 7.18 electrons, and dxy + dx²−y² − (dxz + dyz)/2 − dz² is +0.05, with z along the axis of Vzz; Ru4's d orbitals hold 7.18 electrons, and dxy + dx²−y² − (dxz + dyz)/2 − dz² is +0.01, with z along the axis of Vzz; Ru5's d orbitals hold 7.18 electrons, and dxy + dx²−y² − (dxz + dyz)/2 − dz² is +0.04, with z along the axis of Vzz. These counts move charge from anions to cations, so they compare only between sites with like neighbours, and to about 0.03 electron. A positive imbalance makes Vzz more positive, but uneven p orbitals, which aren't counted, often outweigh it.", "The remaining notes are on the crystal's structure and ground state.", "Another structure of this formula, one from Alexandria in space group P-62m, lies 6 meV per atom below the crystal."]}, "run_times": {"this_property": ["r²SCAN single point with electric field gradients, 2 runs (6 atoms): 19 s (2,450 k-points) and 28 s (5,400 k-points) on 16 vCPUs (AMD EPYC).", "r²SCAN single point (6 atoms, 1,152 k-points): 69 s on 4 vCPUs (Intel Xeon).", "Together these used 17 vCPU-minutes."]}}